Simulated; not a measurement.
{"formula": "HgCd2SeS2", "space_group": "Cmc2_1", "property": "Bader charges", "method": {"name": "r²SCAN+rVV10, with Bader's analysis of the density", "program": "our DFT code", "known_error": "In our tests on over 100 crystals, our DFT code's and VASP's mean charges of an element differed by 0.01 e in the median, and by about 0.3 e at most, in perchlorates, where our DFT code's match a calculation with all the electrons."}, "notes": ["A Bader charge is not an oxidation state: in a salt it's usually smaller, and in an alloy it also counts how the atoms share the space.", "Our own script averages the atoms' charges, and gives any maximum of the density on a bond between two like atoms of a non-metal or metalloid to those atoms.", "The values leave out spin–orbit coupling.", "The remaining notes are on the crystal's structure and ground state.", "Without spin–orbit coupling, a narrow gap in r²SCAN+rVV10 of a compound of Sb, Te, Hg or Tl can be too wide as well as too narrow."], "values": {"mean_charges_e": {"Hg": 0.52, "Cd": 0.91, "Se": -0.64, "S": -0.85}, "mean_basin_volumes_Å3": {"Hg": 25.9, "Cd": 21.0, "Se": 32.2, "S": 28.9}}, "structure": {"cell": {"a": 12.621, "b": 7.283, "c": 6.867}, "sites": [["Hg", "4a", 0, 0.1787, 0], ["Cd", "8b", 0.1721, 0.3382, 0.4845], ["Se", "4a", 0, 0.1709, 0.612], ["S", "8b", 0.1697, 0.3367, 0.1152]], "relaxed_in": "r²SCAN+rVV10", "starting_structure": "a calculated one from the Alexandria database"}, "ground_state": {"method": "r²SCAN+rVV10", "program": "our DFT code", "energy_above_hull_meV_per_atom": 29, "magnetic_order": "none"}, "run_times": {"this_property": ["Our DFT code, r²SCAN+rVV10 single point with Bader charges (12 atoms, 120 k-points): 51 s on 4 vCPUs (Intel Xeon)."]}}